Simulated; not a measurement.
{"material": "amorphous SiO₂/largely crystalline HfO₂ with an oxide layer of 50% Lu and 50% Mg", "family": "dipole layers between amorphous silica and largely crystalline hafnia", "design": {"dopant": "Mg", "codopant": "Lu", "share": 50}, "added_cations_1e14_per_cm2": {"Lu": 3.63, "Mg": 3.63}, "method": "Learned potentials made this structure. NEP89 quenched the two films, and PET-MAD relaxed them, and then, with every mass set to 25 u, melted the middle of the stack at 5000 K, held it at 3200 K for 4.5 ps, cooled it to 1400 K in 9 ps and then to 100 K, and relaxed it. r²SCAN at 500 eV (PAW, Γ point, dipole correction) then relaxed it for up to 12 steps, towards 0.12 eV/Å. Atoms tagged 0 stayed where the potentials put them, and those tagged 2 moved as one body. The undoped stacks' and crystalline oxides' values were calculated beforehand in the DFT code, with the same PAW files. A threshold shift is the vacuum step of a blank, which is the same stack with a layer of HfO₂, less this stack's.", "check_against_measurements": "This method missed its check: for six elements, differences between mean shifts were 0.32 V off, where 0.25 was allowed and predicting no change gives 0.44. That supports a large change's direction, and not its size. The other quantities are unchecked. No measured shift was compared for Lu.", "limits": "There is no silicon channel, gate metal or fixed charge, and the layer was put at the interface by hand. The potentials have no explicit long-range electrostatics. PET-MAD's energies favour large dipoles more than r²SCAN's do, so it probably exaggerates differences between layers. The slab's free faces can set its gap. The melt's height is fixed by an assumed volume for each oxide, which the added thickness mostly repeats.", "note": "This is one small glass. Its step scatters from glass to glass by 0.6 to 1.2 V, depending on the layer, so only the mean of many is a prediction. A state's shares are as the DFT code divides it among the atoms, and another division would give other shares.", "zero_of_the_shifts": "The blank only adds HfO₂ to HfO₂, which should shift nothing, yet its vacuum step lies 0.26 ± 0.05 V from that of the stack with no layer, for an unknown cause. So the zero of these shifts is unsure by about that much, and those from the blank were mostly more negative than the measured ones.", "threshold_shift_of_all_cells_V": {"mean": -0.289, "standard_error": 0.077, "cells": 128, "mean_from_the_stack_with_no_layer": -0.025}, "r2SCAN": {"vacuum_step_hafnia_less_silica_eV": -1.164, "slab_gap_eV": 3.787, "highest_filled_state_shares": {"O": 0.93, "Si": 0.0, "Hf": 0.03, "Lu": 0.04, "Mg": 0.0}, "lowest_empty_state_shares": {"O": 0.44, "Si": 0.02, "Hf": 0.51, "Lu": 0.02, "Mg": 0.01}, "threshold_shift_V": -0.697, "largest_force_left_eV_per_angstrom": 0.548, "dopants": {"Lu": {"effective_coordination_number": 4.44, "oxygen_bond_angstrom": 2.17, "share_of_its_oxygens_on_Si": 0.56, "share_of_its_oxygens_on_Hf": 0.5}, "Mg": {"effective_coordination_number": 4.03, "oxygen_bond_angstrom": 2.012, "share_of_its_oxygens_on_Si": 0.57, "share_of_its_oxygens_on_Hf": 0.43}}, "Si_O_Si_bridges": 40, "oxygens_on_one_Si": 16, "O_O_bonds": 0}, "structure_from_the_learned_potentials": {"cell_angstrom": [10.5, 10.5, 28.0], "elements": "O O O O Si O Si O O O O O Si O O Si Si Si O Si Si O O O Si O Si O O Si O O O Si O O O O O Si Si O O Si O O O O O Si Si O O O O O O Si Si O Si O O O Si Si O O Si O O Si O Hf Hf O O O O O O O O O O O O Hf O O Hf Hf O O O Hf Hf O O Hf O Hf Hf O Hf Hf Hf Hf O O Hf O Hf O O O O O O O O O O Hf O O O O Hf Hf Hf Hf O O O O Hf O Hf O O Hf O O O O Lu Mg O Lu O O Mg O O O Lu O Mg Mg Lu O", "tags": "010011110010000101000110111100010010000011101100100010111111000110101101212112222211122112221222111211121121112222121111211121222112122222212111111111111111111111", "positions_angstrom": [[7.958, 3.794, 7.391], [6.271, 8.614, 9.742], [5.118, 6.359, 5.091], [9.864, 5.05, 5.84], [2.913, 9.708, 9.306], [0.805, 2.856, 9.542], [3.69, 4.748, 10.55], [5.254, 0.194, 11.303], [9.252, 0.925, 7.543], [0.346, 1.408, 5.41], [4.501, 3.651, 11.501], [6.62, 9.999, 7.405], [1.799, 3.466, 8.354], [5.679, 4.941, 7.18], [5.818, 0.955, 5.232], [9.728, 7.295, 12.012], [1.825, 1.175, 6.087], [4.064, 9.792, 11.954], [1.164, 7.209, 6.298], [4.845, 2.131, 5.783], [5.746, 4.946, 5.547], [6.466, 3.872, 9.437], [6.08, 3.822, 13.725], [1.703, 10.051, 6.093], [0.817, 1.363, 10.225], [3.209, 9.014, 10.766], [6.498, 5.387, 10.057], [6.894, 4.928, 11.626], [5.318, 7.782, 7.421], [0.31, 5.913, 6.872], [3.46, 8.271, 5.746], [0.799, 1.467, 11.842], [8.858, 8.914, 8.572], [5.643, 9.071, 8.354], [3.08, 0.012, 12.951], [2.117, 8.838, 8.171], [7.311, 4.863, 5.082], [4.976, 3.59, 5.031], [1.847, 2.175, 7.375], [2.095, 8.552, 6.573], [8.934, 7.339, 9.033], [1.312, 1.631, 14.967], [7.54, 0.635, 9.727], [9.296, 1.217, 5.913], [10.075, 5.82, 12.607], [3.13, 3.974, 9.19], [4.357, 10.012, 8.672], [9.771, 6.56, 7.898], [7.605, 6.373, 9.406], [6.4, 3.652, 7.864], [5.002, 7.804, 5.821], [8.697, 2.614, 5.337], [9.764, 7.346, 10.407], [8.28, 0.032, 5.364], [10.086, 0.368, 9.863], [1.24, 4.659, 14.426], [4.925, 5.812, 10.12], [8.837, 0.052, 8.878], [0.209, 0.591, 15.561], [0.375, 8.264, 12.601], [6.719, 10.214, 5.768], [3.318, 1.574, 5.509], [5.481, 2.404, 7.293], [6.786, 2.232, 11.73], [6.828, 0.699, 11.214], [8.514, 4.124, 5.895], [2.142, 0.577, 9.677], [6.064, 8.851, 5.143], [5.976, 3.559, 12.14], [4.972, 8.508, 12.714], [1.253, 4.799, 7.605], [4.312, 7.659, 13.993], [6.266, 2.443, 21.145], [7.866, 10.387, 16.907], [7.731, 2.441, 22.538], [7.958, 3.936, 18.48], [4.829, 7.769, 19.307], [1.013, 5.944, 21.149], [1.013, 9.448, 21.145], [1.016, 2.446, 21.155], [8.989, 9.456, 20.948], [3.777, 7.697, 22.904], [3.802, 10.303, 16.767], [3.369, 3.962, 15.721], [10.416, 3.986, 19.373], [6.583, 4.189, 22.967], [3.74, 9.458, 20.949], [5.926, 2.635, 18.442], [2.552, 5.447, 11.427], [3.775, 4.195, 22.915], [5.153, 7.692, 21.439], [7.736, 5.94, 22.537], [2.467, 8.45, 18.147], [1.338, 7.696, 22.957], [8.991, 2.444, 20.956], [5.147, 0.694, 21.437], [1.521, 4.92, 16.482], [7.009, 5.983, 15.24], [1.951, 6.8, 16.106], [10.397, 0.696, 21.44], [10.469, 0.912, 19.303], [2.14, 2.304, 19.172], [0.709, 9.464, 18.645], [6.588, 7.691, 22.963], [9.126, 5.588, 18.647], [4.206, 9.694, 18.7], [7.736, 9.445, 22.534], [9.431, 2.451, 18.368], [9.228, 9.507, 17.896], [7.625, 8.997, 15.431], [2.485, 5.944, 22.534], [6.263, 9.443, 21.149], [2.484, 2.445, 22.542], [9.023, 4.195, 22.911], [9.511, 1.286, 16.459], [1.331, 0.693, 22.966], [10.105, 5.228, 17.009], [7.73, 6.97, 18.137], [5.253, 0.779, 19.352], [1.01, 9.942, 16.496], [9.022, 0.693, 22.912], [6.414, 9.303, 17.8], [2.45, 5.052, 18.321], [4.112, 5.892, 18.796], [6.58, 0.694, 22.963], [5.765, 2.986, 16.511], [3.773, 0.696, 22.911], [1.335, 4.197, 22.969], [10.4, 7.696, 21.435], [5.217, 4.659, 15.398], [2.668, 8.647, 16.103], [10.399, 4.193, 21.443], [10.308, 7.731, 19.338], [8.99, 5.946, 20.951], [9.027, 7.697, 22.905], [3.743, 5.941, 20.951], [2.484, 9.448, 22.533], [3.74, 2.448, 20.957], [5.148, 4.19, 21.442], [5.226, 4.323, 19.353], [6.264, 5.939, 21.152], [6.565, 7.479, 16.522], [5.098, 6.018, 17.022], [10.119, 10.356, 14.255], [2.382, 0.338, 19.096], [8.219, 7.603, 12.603], [1.738, 6.278, 13.176], [8.532, 9.346, 13.693], [7.584, 10.171, 12.199], [0.452, 2.976, 13.423], [7.629, 1.424, 18.253], [2.731, 8.109, 14.018], [6.702, 8.463, 11.572], [1.253, 2.654, 17.427], [9.058, 3.371, 13.797], [4.777, 8.18, 15.477], [3.168, 1.918, 16.231], [3.804, 2.456, 18.166], [8.082, 8.622, 19.24], [1.137, 10.143, 12.803], [8.145, 5.137, 13.57], [4.356, 6.063, 13.916]]}, "structure_after_r2SCAN": {"cell_angstrom": [10.5, 10.5, 28.0], "elements": "O O O O Si O Si O O O O O Si O O Si Si Si O Si Si O O O Si O Si O O Si O O O Si O O O O O Si Si O O Si O O O O O Si Si O O O O O O Si Si O Si O O O Si Si O O Si O O Si O Hf Hf O O O O O O O O O O O O Hf O O Hf Hf O O O Hf Hf O O Hf O Hf Hf O Hf Hf Hf Hf O O Hf O Hf O O O O O O O O O O Hf O O O O Hf Hf Hf Hf O O O O Hf O Hf O O Hf O O O O Lu Mg O Lu O O Mg O O O Lu O Mg Mg Lu O", "tags": "010011110010000101000110111100010010000011101100100010111111000110101101212112222211122112221222111211121121112222121111211121222112122222212111111111111111111111", "positions_angstrom": [[7.958, 3.794, 7.391], [6.27, 8.626, 9.741], [5.118, 6.359, 5.091], [9.864, 5.05, 5.84], [2.91, 9.727, 9.287], [0.78, 2.883, 9.52], [3.754, 4.68, 10.505], [5.28, 0.301, 11.241], [9.252, 0.925, 7.543], [0.346, 1.408, 5.41], [4.605, 3.646, 11.484], [6.62, 9.999, 7.405], [1.799, 3.466, 8.354], [5.679, 4.941, 7.18], [5.818, 0.955, 5.232], [9.903, 7.345, 11.928], [1.825, 1.175, 6.087], [4.151, 9.846, 11.911], [1.164, 7.209, 6.298], [4.845, 2.131, 5.783], [5.746, 4.946, 5.547], [6.477, 3.891, 9.425], [6.324, 3.869, 13.641], [1.703, 10.051, 6.093], [0.826, 1.382, 10.18], [3.2, 9.087, 10.774], [6.509, 5.421, 10.003], [6.964, 4.99, 11.543], [5.318, 7.782, 7.421], [0.31, 5.913, 6.872], [3.46, 8.271, 5.746], [0.92, 1.515, 11.782], [8.858, 8.914, 8.572], [5.643, 9.071, 8.354], [3.209, 0.022, 12.984], [2.117, 8.838, 8.171], [7.311, 4.863, 5.082], [4.976, 3.59, 5.031], [1.847, 2.175, 7.375], [2.095, 8.552, 6.573], [8.954, 7.351, 9.016], [1.5, 1.824, 14.658], [7.547, 0.668, 9.651], [9.296, 1.217, 5.913], [10.295, 5.866, 12.492], [3.172, 3.91, 9.157], [4.357, 10.012, 8.672], [9.771, 6.56, 7.898], [7.617, 6.418, 9.384], [6.4, 3.652, 7.864], [5.002, 7.804, 5.821], [8.697, 2.614, 5.337], [9.866, 7.36, 10.331], [8.28, 0.032, 5.364], [10.088, 0.377, 9.874], [1.524, 4.922, 14.403], [4.922, 5.803, 10.069], [8.851, 0.052, 8.866], [0.445, 0.774, 15.322], [0.574, 8.309, 12.476], [6.719, 10.214, 5.768], [3.318, 1.574, 5.509], [5.481, 2.404, 7.293], [6.904, 2.269, 11.652], [6.868, 0.734, 11.142], [8.514, 4.124, 5.895], [2.138, 0.606, 9.595], [6.064, 8.851, 5.143], [6.108, 3.596, 12.076], [5.061, 8.563, 12.603], [1.253, 4.799, 7.605], [4.506, 7.691, 13.908], [6.573, 2.74, 20.894], [8.119, 10.632, 16.68], [8.037, 2.738, 22.286], [8.32, 4.222, 18.181], [5.06, 8.016, 19.038], [1.32, 6.24, 20.897], [1.32, 9.745, 20.893], [1.322, 2.744, 20.903], [9.295, 9.754, 20.696], [4.084, 7.994, 22.652], [4.134, 10.396, 16.543], [3.686, 3.984, 15.562], [10.719, 4.241, 19.13], [6.89, 4.486, 22.716], [4.047, 9.755, 20.697], [6.23, 2.906, 18.249], [2.563, 5.293, 11.377], [4.082, 4.492, 22.663], [5.46, 7.989, 21.187], [8.042, 6.237, 22.285], [2.692, 8.758, 18.038], [1.645, 7.993, 22.705], [9.298, 2.741, 20.704], [5.454, 0.991, 21.186], [1.938, 5.011, 16.42], [7.298, 6.156, 15.05], [2.91, 6.75, 16.535], [10.704, 0.993, 21.188], [10.718, 1.196, 19.069], [2.535, 2.78, 18.924], [0.986, 9.828, 18.433], [6.895, 7.988, 22.712], [9.492, 5.86, 18.43], [4.482, 9.98, 18.54], [8.042, 9.742, 22.282], [9.721, 2.699, 18.101], [9.558, 9.777, 17.593], [7.829, 9.193, 15.246], [2.792, 6.24, 22.282], [6.569, 9.74, 20.897], [2.791, 2.742, 22.291], [9.33, 4.492, 22.66], [9.794, 1.513, 16.221], [1.638, 0.99, 22.715], [10.598, 5.662, 16.836], [8.098, 7.202, 17.897], [5.57, 1.038, 19.131], [1.395, 10.235, 16.259], [9.329, 0.99, 22.661], [6.774, 9.51, 17.641], [2.775, 4.868, 18.408], [4.29, 6.164, 18.475], [6.887, 0.991, 22.711], [6.242, 3.227, 16.327], [4.08, 0.993, 22.659], [1.641, 4.494, 22.717], [10.707, 7.993, 21.184], [5.507, 4.781, 15.302], [3.03, 8.752, 16.061], [10.706, 4.49, 21.191], [10.58, 8.031, 19.104], [9.297, 6.243, 20.7], [9.334, 7.994, 22.653], [4.049, 6.238, 20.7], [2.791, 9.745, 22.281], [4.047, 2.745, 20.705], [5.454, 4.487, 21.191], [5.494, 4.604, 19.106], [6.571, 6.236, 20.9], [6.882, 7.651, 16.354], [5.533, 6.131, 16.884], [10.323, 10.414, 14.115], [2.673, 0.695, 18.786], [8.407, 7.643, 12.528], [1.925, 6.399, 13.021], [8.711, 9.452, 13.543], [7.635, 10.19, 12.097], [0.733, 3.261, 13.179], [7.933, 1.676, 18.036], [2.894, 8.056, 14.065], [6.821, 8.454, 11.539], [1.517, 2.93, 17.151], [9.351, 3.5, 13.704], [5.033, 8.277, 15.328], [3.279, 1.918, 16.034], [4.154, 2.621, 17.838], [8.488, 8.855, 18.955], [1.284, 10.238, 12.714], [8.318, 5.208, 13.432], [4.602, 6.12, 13.743]]}, "run_times": ["melt and quench of 2 cells with the learned potential PET-MAD, 64 runs (162 atoms): 2,270 to 4,951 s each on 4 vCPUs (AMD EPYC, Intel Xeon).", "r²SCAN relaxation, 128 runs (162 atoms): 87 to 965 s each on 16 vCPUs (AMD EPYC, Intel Xeon).", "HSE06 single point, 4 runs (162 atoms): 624 to 1,263 s each on 16 vCPUs (AMD EPYC, Intel Xeon)."]}